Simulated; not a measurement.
{"series": "Binding of L, with a charge of −1, to give Fe(III) with 2 × L, at a net charge of +1", "what_changes": "the ligand L", "about": "These values are gathered from the members' own records, and the series may have further members that aren't given here. A pair of members is compared in the methods that have both. The methods disagree on it if two put it in opposite orders, each by more than any stated margin, and it's otherwise too close to tell if one is within that margin. Signs are counted likewise. A percentage is null where the mean size is within the margin. Agreement between methods doesn't show that they're right.", "quantities": [{"quantity": "log₁₀ K of binding, with 12 outer waters", "methods_and_checks": ["Single points in def2-TZVPD and SMD water, with any CCSD(T) in a local approximation (DLPNO) and near its basis limit, on B3LYP-D4's structures and vibrations of the lowest forms that a learned potential proposed, at 25 °C. Any CCSD(T) has ωB97M-V's outer waters. All methods share their arrangements, which scatter by about 6 kJ/mol a solute, so small differences between members may be chance. Against 553 binding constants that were measured, or follow from measured constants, ωB97M-V's values with 12 outer waters were 2.5 powers of ten off on average (50% of their mean size), with a mean error of +1.8. The other methods' average misses were: PBE0-D3(BJ) 3.3, r²SCAN-D4 2.9, CCSD(T) 2.5 (on 131). Between like-charged cases that differ only in the ion or the ligand, the 2741 changes were off by 67% of their measured mean size, and 92% of the 1754 of a power of ten or more had the right sign. Within one oxidation state, the 2708 changes were off by 67% of their measured mean size, and 92% of the 1736 of a power of ten or more had the right sign. The check of ωB97M-V, whose marks were 2 powers of ten, 50% and 85%, was missed."], "members": [{"member": "5-aminotetrazolate, as CH₂N₅⁻", "note": "[Fe(CH₃N₅)(OH)(H₂O)₄]²⁺ + CH₂N₅⁻ ⇌ [Fe(CH₃N₅)₂(OH)₂(H₂O)₂]⁺ + H₂O.", "ωB97M-V": 2.6, "PBE0-D3(BJ)": 1.7, "r²SCAN-D4": 3.2}, {"member": "acetate, as C₂H₃O₂⁻", "note": "[Fe(C₂H₃O₂)(H₂O)₅]²⁺ + C₂H₃O₂⁻ ⇌ [Fe(C₂H₃O₂)₂(H₂O)₄]⁺ + H₂O.", "ωB97M-V": 4.0, "PBE0-D3(BJ)": 4.1, "r²SCAN-D4": 4.2}, {"member": "acetylacetonate, as C₅H₇O₂⁻", "note": "[Fe(C₅H₇O₂)(H₂O)₄]²⁺ + C₅H₇O₂⁻ ⇌ [Fe(C₅H₇O₂)₂(H₂O)₂]⁺ + 2 H₂O.", "ωB97M-V": 11.2, "PBE0-D3(BJ)": 11.6, "r²SCAN-D4": 11.3}, {"member": "bromide, as Br⁻", "note": "[FeBr(H₂O)₅]²⁺ + Br⁻ ⇌ [FeBr₂(H₂O)₄]⁺ + H₂O.", "ωB97M-V": -1.7, "PBE0-D3(BJ)": -1.1, "r²SCAN-D4": -1.6}, {"member": "chloride, as Cl⁻", "note": "[FeCl(H₂O)₅]²⁺ + Cl⁻ ⇌ [FeCl₂(H₂O)₄]⁺ + H₂O.", "ωB97M-V": -2.7, "PBE0-D3(BJ)": -2.3, "r²SCAN-D4": -1.8}, {"member": "cyanide, as CN⁻", "note": "[Fe(CN)(H₂O)₅]²⁺ + CN⁻ ⇌ [Fe(CN)₂(H₂O)₄]⁺ + H₂O. Its record lists a doubt.", "ωB97M-V": 4.9, "PBE0-D3(BJ)": 1.5, "r²SCAN-D4": 9.3}, {"member": "fluoride, as F⁻", "note": "[FeF(H₂O)₅]²⁺ + F⁻ ⇌ [FeF₂(H₂O)₄]⁺ + H₂O.", "ωB97M-V": 6.7, "PBE0-D3(BJ)": 5.9, "r²SCAN-D4": 5.6}, {"member": "glycinate, as C₂H₄NO₂⁻", "note": "[Fe(C₂H₅NO₂)(OH)(H₂O)₄]²⁺ + C₂H₄NO₂⁻ ⇌ [Fe(C₂H₄NO₂)₂(H₂O)₂]⁺ + 3 H₂O.", "ωB97M-V": 7.6, "PBE0-D3(BJ)": 9.0, "r²SCAN-D4": 6.2}, {"member": "iodide, as I⁻", "note": "[FeI(H₂O)₅]²⁺ + I⁻ ⇌ [FeI₂(H₂O)₄]⁺ + H₂O.", "ωB97M-V": -4.8, "PBE0-D3(BJ)": -4.5, "r²SCAN-D4": -4.5}, {"member": "nitrate, as NO₃⁻", "note": "[Fe(NO₃)(H₂O)₅]²⁺ + NO₃⁻ ⇌ [Fe(NO₃)₂(H₂O)₄]⁺ + H₂O.", "ωB97M-V": -3.5, "PBE0-D3(BJ)": -1.9, "r²SCAN-D4": -3.1}, {"member": "silicate, as H₃SiO₄⁻", "note": "[Fe(H₃SiO₄)(H₂O)₅]²⁺ + H₃SiO₄⁻ ⇌ [Fe(H₃SiO₄)₂(H₂O)₄]⁺ + H₂O.", "ωB97M-V": 5.1, "PBE0-D3(BJ)": 4.6, "r²SCAN-D4": 4.3}], "agreement": {"margin": 0.5, "all methods": {"on_each_member's_sign": {"agree": 11, "disagree": 0}, "on_each_pair's_order": {"agree": 47, "disagree": 4, "too_close_to_tell": 4}}, "PBE0-D3(BJ) against ωB97M-V": {"on_each_member's_sign": {"agree": 11, "disagree": 0}, "on_each_pair's_order": {"agree": 50, "disagree": 1, "too_close_to_tell": 4}, "mean_difference": -0.0727, "mean_absolute_difference_as_percent_of_the_mean_size": 19.0, "mean_absolute_difference_in_changes_between_members_as_percent_of_their_mean_size": 24.0}, "r²SCAN-D4 against ωB97M-V": {"on_each_member's_sign": {"agree": 11, "disagree": 0}, "on_each_pair's_order": {"agree": 50, "disagree": 2, "too_close_to_tell": 3}, "mean_difference": 0.336, "mean_absolute_difference_as_percent_of_the_mean_size": 18.8, "mean_absolute_difference_in_changes_between_members_as_percent_of_their_mean_size": 24.9}}}, {"quantity": "log₁₀ K of binding, with no outer waters", "methods_and_checks": ["Single points in def2-TZVPD and SMD water, with any CCSD(T) in a local approximation (DLPNO) and near its basis limit, on B3LYP-D4's structures and vibrations of the lowest forms that a learned potential proposed, at 25 °C. Each species' form was chosen by ωB97M-V, allowing for outer waters, and so needn't be its lowest without them, or in another method. Against 553 binding constants that were measured, or follow from measured constants, ωB97M-V's values with no outer waters were 9.3 powers of ten off on average (185% of their mean size), with a mean error of +9.3. Between like-charged cases that differ only in the ion or the ligand, the 2741 changes were off by 121% of their measured mean size, and 93% of the 1754 of a power of ten or more had the right sign. Within one oxidation state, the 2708 changes were off by 120% of their measured mean size, and 93% of the 1736 of a power of ten or more had the right sign. The check of ωB97M-V, whose marks were 2 powers of ten, 50% and 85%, was missed."]}, {"quantity": "the product's shortest bond from the centre to that ligand, in Å", "methods_and_checks": ["B3LYP-D4 in C-PCM water, with no outer waters. Each species' form was chosen by ωB97M-V, allowing for outer waters, and so needn't be its lowest without them, or in another method."], "members": [{"member": "5-aminotetrazolate, as CH₂N₅⁻", "note": "In [Fe(CH₃N₅)₂(OH)₂(H₂O)₂]⁺.", "B3LYP-D4": 2.149}, {"member": "acetate, as C₂H₃O₂⁻", "note": "In [Fe(C₂H₃O₂)₂(H₂O)₄]⁺.", "B3LYP-D4": 1.949}, {"member": "acetylacetonate, as C₅H₇O₂⁻", "note": "In [Fe(C₅H₇O₂)₂(H₂O)₂]⁺.", "B3LYP-D4": 1.963}, {"member": "bromide, as Br⁻", "note": "In [FeBr₂(H₂O)₄]⁺.", "B3LYP-D4": 2.42}, {"member": "chloride, as Cl⁻", "note": "In [FeCl₂(H₂O)₄]⁺.", "B3LYP-D4": 2.259}, {"member": "cyanide, as CN⁻", "note": "In [Fe(CN)₂(H₂O)₄]⁺.", "B3LYP-D4": 1.917}, {"member": "fluoride, as F⁻", "note": "In [FeF₂(H₂O)₄]⁺.", "B3LYP-D4": 1.844}, {"member": "glycinate, as C₂H₄NO₂⁻", "note": "In [Fe(C₂H₄NO₂)₂(H₂O)₂]⁺.", "B3LYP-D4": 1.965}, {"member": "iodide, as I⁻", "note": "In [FeI₂(H₂O)₄]⁺.", "B3LYP-D4": 2.63}, {"member": "nitrate, as NO₃⁻", "note": "In [Fe(NO₃)₂(H₂O)₄]⁺.", "B3LYP-D4": 2.002}, {"member": "silicate, as H₃SiO₄⁻", "note": "In [Fe(H₃SiO₄)₂(H₂O)₄]⁺.", "B3LYP-D4": 1.873}]}]}